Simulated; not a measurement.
{"formula": "Cu2GaBS4", "space_group": "I-4", "property": "point defect", "of": {"defect": "Cu vacancy", "site": ["Cu", "2c", 0, 0.5, 0.25]}, "method": {"name": "r²SCAN supercell at one k-point, searched from several starting structures in PBEsol, corrected for its size, and set against HSE06's band edges", "program": "VASP 6.6.1, with our DFT code for the band edges and the permittivity, and pydefect 0.10.1 for the correction", "known_error": "This sort of defect wasn't checked systematically, but donors' levels deeper than 0.1 eV were 0.4 eV from measured ones on average, and anion vacancies' 0.6 eV; formation energies were 0.5 eV off for Schottky and Frenkel pairs, nearly all in halides, and a like calculation of neutral oxygen vacancies was 0.8 eV off."}, "notes": ["The remaining notes are on the crystal's structure and ground state.", "r²SCAN puts Cu's and Ag's filled d levels too high, so such a compound's gap is typically 0.6 to 1.1 eV too narrow, and can close."], "caution": "Some of these results are doubtful; see the notes after them.", "values": {"host_band_gap_eV": 3.08, "stable_charges": [0, -1], "transition_levels": [{"charges": "0/-1", "above_valence_band_eV": 0.17, "below_conduction_band_eV": 2.91, "kind": "shallow acceptor"}], "formation_energy_with_fermi_level_at_valence_band_top_eV": {"0": 0.83, "-1": 1.0}, "formation_energy_with_fermi_level_in_mid_gap_eV": -0.54, "growth_for_these_energies": {"favours_the_defect": "most", "chemical_potentials_from_elements_at_0_K_eV": {"Cu": -0.35}, "in_equilibrium_with": ["the phases into which the crystal would decompose, in its place", "solid CuBS₂ from the Materials Project", "solid B₂S₃ from our own calculations", "solid Cu₃BS₄ from Alexandria"]}, "opposite_growth": {"chemical_potentials_from_elements_at_0_K_eV": {"Cu": 0.0}, "in_equilibrium_with": ["the phases into which the crystal would decompose, in its place", "elemental Cu"], "adds_to_formation_energy_eV": 0.36}}, "structure": {"cell": {"a": 5.138, "c": 9.851}, "sites": [["Cu", "2a", 0, 0, 0], ["Cu", "2c", 0, 0.5, 0.25], ["Ga", "2b", 0, 0, 0.5], ["B", "2d", 0, 0.5, 0.75], ["S", "8g", 0.2185, 0.2778, 0.8627]], "relaxed_in": "r²SCAN", "starting_structure": "a calculated one from the Open Quantum Materials Database"}, "ground_state": {"method": "r²SCAN", "program": "our DFT code", "energy_above_hull_meV_per_atom": 9, "magnetic_order": "none"}, "notes_on_the_results": {"notes": ["Charges from +1 to −1 were calculated, in a supercell of 48 atoms whose images lie 9.5 Å apart. There, at one mean-value k-point, away from Γ, VASP relaxed seven defect structures with PBEsol, and then, with r²SCAN, the best at each charge that the defect held. A relaxation stops, often at its first step in the second functional, once it is predicted to gain under 4 meV more in the first or 8 meV in the second, and that gain is counted. One that runs out of steps may have up to 50 meV left. The size correction (after Kumagai and Oba) uses a static permittivity of 9.4 to 9.7 by axis. Of two sites it is on the one that is lowest at a charge of −1, by 0.11 eV in PBEsol. Its other charges were started only there, and on another site its levels may differ.", "Aligned by the mean electrostatic potential, HSE06's valence-band top lies 0.71 eV below r²SCAN's, and its conduction-band bottom 0.16 eV above r²SCAN's, whose gap is 2.20 eV with the supercell's settings. Unless it is said below, a deep level stays put while those edges move, so its depth changes by that edge's shift.", "The level (0/−1) is shallow: no deeper state of its hole was found by a search that began in PBEsol, and a hydrogen-like model with a calculated band mass of 1.1 free-electron masses binds it by roughly 0.17 eV.", "At a charge of −1, its 4 nearest S (at first 2.32 Å away) move by under 0.05 Å on average.", "These energies put the crystal 9 meV per atom above its competing phases of other formulas, which is within the functional's error, so it is taken as level with them, which narrows the chemical potentials' range or fixes them.", "With the Fermi level less than 2.08 eV below the conduction-band bottom its energy is below zero, so it would form until it had pushed the Fermi level back.", "HSE06 often makes so wide a gap too narrow, by a few tenths of an eV or, in the widest, by over 2 eV, so levels may lie further from one edge or both than is given, and one just inside the true gap may be missed. The edges' error also passes into the formation energies of charged states, and of those with a shallow or localised carrier."]}, "run_times": {"this_property": ["Our DFT code, r²SCAN single point (8 atoms, 75 k-points): 9 s on 4 vCPUs (AMD EPYC).", "Our DFT code, HSE06 single point with band energies (8 atoms, 75 k-points, bands at 5 k-points): 46 s on 16 vCPUs (AMD EPYC).", "Our DFT code, r²SCAN single point with band energies (8 atoms, 128 k-points, bands at 4 k-points): 9 s on 4 vCPUs (AMD EPYC).", "Our DFT code, r²SCAN DFPT Γ-point phonons, permittivity and Born charges with their ground state (8 atoms, 128 k-points, further k-points of its own for the field's response): 21 s on 16 vCPUs (AMD EPYC).", "pydefect, finite-size charge corrections, 6 runs: 2 to 3 s each on 4 vCPUs (AMD EPYC), summing to 17 s.", "Its runs, timed or not, include those on the perfect crystal, and any on an element, but not those behind its hull of competing phases."]}}